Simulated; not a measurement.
{"formula": "C2H8AsNO3", "space_group": "P2_1", "property": "band gap under pressure", "method": {"name": "r²SCAN+rVV10, from cells of slightly less and more volume with the shape and atoms relaxed, at 0 K", "program": "dft", "known_error": "In our tests of r²SCAN on nine mostly stiff crystals without moments, the gap's dE/d ln V was on average 1.0 eV from the measured one and its dE/dP 7 meV per GPa, though a soft crystal's error per GPa can be many times that."}, "notes": ["Its molecules, chains or layers are only weakly bound to one another, so the modulus, and any slope per GPa, is rough.", "The remaining notes are on the crystal's structure and ground state.", "The gap in r²SCAN+rVV10 is typically 20 to 30% too narrow, by our tests."], "caution": "Some of these results are doubtful; see the notes after them.", "values": {"gap_slope_with_pressure_meV_per_GPa": -2.1, "gap_slope_with_log_volume_eV": 0.04, "least_direct_gap_slope_with_log_volume_eV": 0.04, "hydrostatic_bulk_modulus_GPa": 19.1}, "structure": {"cell": {"a": 4.681, "b": 18.615, "c": 6.097, "beta": 91.95}, "sites": [["C", "2a", 0.0286, 0, 0.3383], ["C", "2a", 0.0872, 0.452, 0.8429], ["C", "2a", 0.4664, 0.3733, 0.3058], ["C", "2a", 0.459, 0.815, 0.8568], ["H", "2a", 0.0444, 0.1076, 0.4094], ["H", "2a", -0.0043, 0.933, 0.8506], ["H", "2a", 0.0693, 0.3961, 0.786], ["H", "2a", 0.0954, 0.4936, 0.5151], ["H", "2a", 0.1081, 0.3296, 0.4111], ["H", "2a", 0.1918, 0.088, 0.1692], ["H", "2a", 0.1761, 0.5889, 0.8121], ["H", "2a", 0.2512, 0.9867, 0.3803], ["H", "2a", 0.2419, 0.8227, 0.9121], ["H", "2a", 0.315, 0.4639, 0.8755], ["H", "2a", 0.293, 0.7381, 0.6468], ["H", "2a", 0.3447, 0.2394, 0.3436], ["H", "2a", 0.3933, 0.3164, 0.0009], ["H", "2a", 0.4109, 0.8647, 0.5393], ["H", "2a", 0.4781, 0.6996, 0.859], ["H", "2a", 0.4721, 0.9253, 0.76], ["As", "2a", -0.0025, 0.7174, 0.2542], ["As", "2a", 0.5013, 0.1002, 0.7807], ["O", "2a", 0.033, 0.2495, 0.4833], ["O", "2a", 0.0729, 0.9642, 0.9677], ["O", "2a", 0.1346, 0.1259, 0.7084], ["O", "2a", 0.1691, 0.3762, 0.3438], ["O", "2a", 0.3675, 0.6901, 0.2857], ["O", "2a", 0.5066, 0.1091, 0.0607], ["N", "2a", 0.0194, 0.0765, 0.2701], ["N", "2a", 0.474, 0.7434, 0.7515]], "relaxed_in": "r²SCAN+rVV10", "starting_structure": "a measured one from the Crystallography Open Database"}, "ground_state": {"method": "r²SCAN+rVV10", "program": "dft", "energy_above_hull_meV_per_atom": 114, "band_gap_eV": 4.41, "magnetic_order": "none"}, "notes_on_the_results": {"notes": ["With 2% less and more volume (steps of 0.02 in ln V), and the shape and atoms relaxed, the pressure changes by +0.40 and −0.36 GPa, which is a bulk modulus of 19.1 GPa. Each 1% of volume changes a by 0.21%, b by 0.45% and c by 0.34%, and the angles too.", "The r²SCAN+rVV10 gap changes by −3 meV when squeezed and by −1 meV when stretched, so dE/d ln V is 0.04 eV and dE/dP is −2.1 meV per GPa. The two sides differ, so that slope is rough.", "The gap stays direct, so the least direct gap has nearly the same slope.", "Its elastic constants didn't settle whether the structure is mechanically stable, and these results are for it with its symmetry kept.", "A slope of under 1 eV in the volume is within the method's error, so even its sign is unsure."]}, "run_times": {"this_property": ["r²SCAN+rVV10 relaxation in a fixed cell, 9 runs (60 atoms, 84 k-points): from 42 s (1 step) to 2.3 min (10 steps) on 16 vCPUs (AMD EPYC), summing to 15 min.", "r²SCAN+rVV10 single point with band energies, 3 runs (60 atoms): from 23 s (18 k-points, bands at 42 k-points) to 27 s (16 k-points, bands at 42 k-points) on 16 vCPUs (AMD EPYC), summing to 76 s.", "Together these used 4.3 vCPU-hours."]}}